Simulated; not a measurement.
{"formula": "FeRuAl2", "space_group": "I4/mmm", "property": "relaxed structure and formation energy", "method": {"name": "r²SCAN", "program": "dft", "known_error": "On magnetic metals in our tests, it missed measured formation enthalpies by 0.08 eV per atom and volumes by 2% on average. Its competing phases and elements may have used any of our builds. Put on one zero, their energies agreed within 0.13 meV per atom in nine of ten, but about one magnetic run in fifty ended in another state."}, "notes": ["A learned potential took the relaxation's first steps, and DFT finished it. No distortion of lower symmetry was looked for, except any that an order of spins or orbitals brings, so the crystal may be unstable against one.", "The hull is built from a list of measured and predicted phases of these elements, in the same method. Most of those were relaxed by a learned potential and then loosely by DFT, which in a few left the potential's cell as it was.", "In our tests the cohesive energies of 22 transition metals missed by 0.4 eV per atom on average, and a compound carries its elements' errors in proportion.", "The states at the Fermi level are averaged over about 0.1 eV.", "The formation energy is relative to ferromagnetic bcc Fe, hcp Ru and fcc Al.", "r²SCAN puts the magnetic metals Cr, Fe and Co too low in energy beside many of their compounds, so one that has been made can seem unstable, most of all where that element is among its competing phases. In our tests, the formation energies of CoSb, Co₂P, Zr₂Co, HfCo₂, FeGe, FeSi and Cr₃Si lay about 0.1 to 0.2 eV per atom above measured ones, but those of Pt's alloys with Cr or Fe (CrPt₃, FePt, FePt₃ and Fe₃Pt) lay about as far below.", "r²SCAN can give a metal moments that are too large, or that the real one lacks, and can choose the wrong order."], "structure": {"cell": {"a": 4.019, "c": 6.47}, "sites": [["Fe", "2a", 0, 0, 0], ["Ru", "2b", 0, 0, 0.5], ["Al", "4d", 0, 0.5, 0.25]], "relaxed_in": "r²SCAN", "before_relaxation": {"source": "a calculated one from the Alexandria database", "space_group": "Fm-3m", "cell": {"a": 5.903}, "sites": [["Fe", "4a", 0, 0, 0], ["Ru", "4b", 0.5, 0.5, 0.5], ["Al", "8c", 0.25, 0.25, 0.25]]}}, "values": {"formation_energy_eV_per_atom": -0.47, "energy_above_hull_meV_per_atom": 109, "cohesive_energy_eV_per_atom": 5.01, "band_gap_eV": 0.0, "states_at_fermi_level_per_eV_per_atom": 0.65, "unenhanced_sommerfeld_coefficient_mJ_per_K2_per_mol_of_atoms": 1.54, "density_g_per_cm3": 6.7, "volume_Å3_per_atom": 13.07, "magnetic_order": "antiferromagnetic", "kind_of_order_is_decided_in_this_method": true, "net_moment_μB_per_formula_unit": 0.0, "dimensions_of_bonding": 3, "is_polar": false, "nearest_neighbours_Å": {"Fe–Al": 2.58, "Ru–Al": 2.58}, "neighbours": {"Fe": "8 Al at 2.58 Å and 4 Ru at 2.84 Å", "Ru": "8 Al at 2.58 Å and 4 Fe at 2.84 Å", "Al": "4 Fe at 2.58 Å, 4 Ru at 2.58 Å and 4 Al at 2.84 Å"}, "lowest_mixture_of_other_formulas": [{"formula": "RuAl2", "space_group": "Fddd", "share_of_atoms": 0.45, "formation_energy_eV_per_atom": -0.769, "structure_is_from": "the Materials Project"}, {"formula": "Fe5Al", "space_group": "C2/m", "share_of_atoms": 0.3, "formation_energy_eV_per_atom": -0.138, "structure_is_by_analogy": true}, {"formula": "Ru2Al3", "space_group": "I4/mmm", "share_of_atoms": 0.25, "formation_energy_eV_per_atom": -0.766, "structure_is_from": "the Materials Project"}], "energy_above_that_mixture_meV_per_atom": 109}, "notes_on_the_results": {"notes": ["The crystal's relaxation began in space group Fm-3m with 4 atoms in the primitive cell, and didn't keep that symmetry.", "No other structure of this formula was found to lie lower."]}, "run_times": {"relaxation_and_ground_state": ["The learned potential PET-OMat, first guess at the structure, which DFT may not use (4 atoms): 5 s on 4 vCPUs (AMD EPYC).", "r²SCAN single point, 9 runs (spin-polarised): from 10 s (4 atoms, 9×9×9 k-mesh, light settings) to 49 s (8 atoms, 864 k-points) on 4 vCPUs (Intel Xeon), summing to 3.6 min.", "r²SCAN relaxation, 2 runs (4 atoms, 9×9×9 k-mesh, spin-polarised): 39 s (4 steps) and 58 s (5 steps) on 4 vCPUs (Intel Xeon).", "r²SCAN relaxation, 2 runs (spin-polarised, 5 steps): 20 s (4 atoms, 16×16×16 k-mesh) and 22 s (8 atoms, 392 k-points) on 16 vCPUs (AMD EPYC).", "r²SCAN single point, 2 runs (light settings): 5 s (4 atoms, 1,024 k-points) and 16 s (8 atoms, 512 k-points, spin-polarised) on 4 vCPUs (Intel Xeon).", "r²SCAN single point, 4 runs (16 atoms, spin-polarised): from 11 s (256 k-points, light settings) to 22 s (420 k-points) on 16 vCPUs (Intel Xeon), summing to 66 s.", "r²SCAN relaxation, 4 runs (16 atoms, spin-polarised): from 25 s (200 k-points, 6 steps) to 50 s (420 k-points, 5 steps) on 16 vCPUs (Intel Xeon), summing to 2.2 min.", "r²SCAN relaxation, 4 runs (8 atoms, spin-polarised): from 18 s to 42 s (both of those: 384 k-points, 7 steps) on 4 vCPUs (Intel Xeon), summing to 1.9 min.", "r²SCAN single point, 5 runs (8 atoms, spin-polarised): from 24 s (810 k-points) to 89 s (4,840 k-points) on 4 vCPUs (Intel Xeon), summing to 3.8 min.", "r²SCAN single point (16 atoms, 2,464 k-points, spin-polarised): 4.6 min on 16 vCPUs (Intel Xeon).", "r²SCAN single point with band energies (8 atoms, 810 k-points, bands at 193 k-points, spin-polarised): 68 s on 4 vCPUs (Intel Xeon).", "Together these used 3.1 vCPU-hours."]}}